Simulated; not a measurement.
{"property": "adsorption energy", "adsorbate": "SnCl4", "adsorbate_name": "tin tetrachloride", "adsorbate_formula": "Cl4Sn", "surface": "α-cristobalite SiO₂(101) with 4.9 single silanols per nm²", "series": ["Adsorption of compounds of Sn on α-cristobalite SiO₂(101) with 4.9 single silanols per nm², changing the ligands", "Adsorption of the compounds MCl4 on α-cristobalite SiO₂(101) with 4.9 single silanols per nm², changing the central atom M", "Adsorption of SnCl4 on hydroxylated crystalline oxides, changing the oxide", "Adsorption of SnCl4 on hydroxylated SiO₂, changing its form and face", "Adsorption of SnCl4 on the metals, nitrides and oxides that meet in selective deposition, changing the surface"], "definition": "The energy of the slab with one adsorbate, less those of the relaxed clean slab and the free adsorbate, so that a negative one means binding. It has no zero-point, thermal or spin–orbit term.", "method": "Plane-wave PAW DFT, with a dipole correction and Gaussian smearing of 0.01 eV, extrapolated to none. r²SCAN+rVV10 relaxed the slabs at a cutoff of 570 eV with the Γ point. rev-vdW-DF2, RPBE-D3, HSE06-D3 and ωB97M-V are self-consistent single points on those structures, at 510 eV (570 for ωB97M-V). D3 is the dftd3 library's, with zero damping for RPBE and Becke–Johnson damping for HSE06. The free adsorbate is in a box, at Γ. The DFT code's cutoffs are the middle of a smooth edge, and its single points have its search for lower electronic states. The slab's runs have no spin, and that with the adsorbate was tested for a magnetic state.", "slab": "The slab was cut from the bulk crystal, with two sheets of tetrahedra. Its lowest layers are held at the bulk's places, and their cut bonds are capped with H. Its top was annealed with the learned potential PET-MAD-S 1.6, and r²SCAN+rVV10 then chose among several forms. Its cell has 64 O, 32 Si and 16 H, and one adsorbate on one side, which is 0.61 per nm².", "search": "The learned potential PET-MAD with D3 and another learned potential proposed poses from 208 starts and 48 further moves. DFT took a few steps in 10 trials, and went on to relax 4. The search was for the whole molecule, and didn't look for its reactions, whose products may lie much lower. Starts were put in contact, so a barrier may lie between the gas and a structure here.", "known_errors": "Against 14 measured energies of small molecules on hydroxylated silica, r²SCAN+rVV10 failed our check. It missed them by 0.51 eV on average (95% of their mean), mostly binding too strongly, and changes between like cases by 0.30 eV (326%). The other methods' errors in the energies were 83% in rev-vdW-DF2, 78% in RPBE-D3, 101% in HSE06-D3 and 93% in ωB97M-V. All but one of those cases set a powder against the best site of a small patch of glass, which has deep hollows and strained Si. They leave out additions across a Si–O bond, by a rule made after the first results. On quartz, the one crystal, r²SCAN+rVV10's error was 5%. None of those adsorbates had Cl or Sn. In 76 adsorptions of molecules on silicon and, less often, its oxide and nitride, mostly weak ones, the mean differences from our values corrected to CCSD(T) were 8% (0.05 eV) for r²SCAN+rVV10, 10% for rev-vdW-DF2, 12% for ωB97M-V, 15% for RPBE-D3 and 17% for HSE06-D3. In 70 random cases, two searches that were at least as thorough as this one differed by over 0.05 eV in five (by up to 1.2 eV, or about 50%), and in a sixth only one of them found a minimum with the molecule whole. So a lower structure is missed in a few per cent or more. In 25 cases, 1.3 to 2 times the area moved the energy by 0.02 eV on average (1%), and 0.19 at most. In 27 cases on nine crystalline faces, a slab half as thick again moved it by 0.01 eV on average (1%) and 0.08 at most, but on rutile TiO₂(110) the thickness moved it by up to 0.3 eV (12%).", "adsorption_energy_eV": {"r²SCAN+rVV10": -0.65, "rev-vdW-DF2": -0.51, "RPBE-D3": -0.41, "HSE06-D3": -0.69, "ωB97M-V": -0.64}, "agreement": "The 5 functionals agree on the sign. They span 0.28 eV, or 43% of r²SCAN+rVV10's value.", "log10_of_the_desorption_rate_per_s": {"about": "Only an estimate, which takes the binding energy for the barrier. Its prefactor of 1e16 per second is assumed, and could be off by two or three powers of ten. Each 0.1 eV of error in the energy is about another, and r²SCAN+rVV10 mostly binds too strongly, so the true rate is probably higher, and may lie outside the range. A reaction may come first.", "150 °C": {"r²SCAN+rVV10": 8, "range_over_the_functionals": [8, 11]}, "300 °C": {"r²SCAN+rVV10": 10, "range_over_the_functionals": [10, 12]}}, "in_r²SCAN+rVV10": {"geometry": {"about": "A bond here is a distance within 0.4 Å of the sum of two covalent radii, or 0.3 Å with H.", "binding": "Its Sn is bonded to 1 O of the surface. It accepts 1 hydrogen bond.", "bonds_to_the_surface": {"adsorbate Sn (which had bonds to 4 Cl) to surface O (which had bonds to 1 H and 1 Si)": {"ang": [2.36], "bond_index_ICOBI": [0.22]}}, "hydrogen_bonds_ang": [{"surface O–H···Cl": 2.35}], "height_of_its_lowest_Cl_over_the_outermost_O_ang": 1.34, "its_most_changed_bonds_free_and_adsorbed_ang": {"Sn–Cl": [[2.295, 2.342], [2.295, 2.333], [2.295, 2.327], [2.295, 2.311]]}, "largest_move_in_the_slab_but_for_H_ang": {"O": 0.27}, "shortest_distance_to_its_periodic_images_ang": 9.11}, "parts_of_the_energy_eV": {"straining_the_slab": 0.17, "straining_the_adsorbate": 0.33, "joining_the_two_in_those_shapes": -1.15}, "rVV10's_term_within_the_whole_eV": -0.3, "bader_charges_e": {"net_on_the_adsorbate's_atoms": -0.02, "at_its_closest_bonds_before_and_after": {"adsorbate Sn (which had bonds to 4 Cl)": [2.08, 2.15], "surface O (which had bonds to 1 H and 1 Si)": [-1.45, -1.46]}}, "dipole_of_the_free_adsorbate_debye": 0.0, "shift_of_the_vacuum_level_on_adsorption_eV": 0.44, "vibrations": {"about": "Harmonic and unscaled. The slab is fixed but for atoms bonded to the adsorbate (unless 6.5 or more times as heavy as their partner), so some modes are partly the slab's. The zero-point change is with all of it fixed. The adsorbed list has only modes with over 12% of their kinetic energy on the adsorbate, so it may lack the Sn–O stretching against the surface, in which mostly the slab's lighter atom moves. Modes against the surface are rough, and those under 100 cm⁻¹ aren't listed.", "free_per_cm": [398, 396, 396, 359, 123, 122, 122], "adsorbed_per_cm": [385, 367, 366, 331, 149, 143, 132, 117, 107], "change_of_zero_point_energy_on_adsorption_eV": 0.02}, "other_relaxed_structures": [{"binding": "Its Sn is near enough to the surface's O for a long or partial bond. It accepts 1 hydrogen bond.", "closest_bonds": ["adsorbate Sn (which had bonds to 4 Cl) to surface O (which had bonds to 1 H and 1 Si), 2.48 Å"], "energy_from_the_same_zero_eV": -0.59}], "structure": {"about": "In Å, from the slab's nearest atom, with z along the outward normal.", "cell_ang": [[12.857, 0.0, 0.0], [-2.052, 12.692, 0.0], [0.0, 0.0, 29.0]], "adsorbate": ["Sn 3.03 1.03 1.85", "Cl 2.45 3.11 0.95", "Cl 5.22 0.29 1.76", "Cl 2.85 1.57 4.10", "Cl 1.42 -0.66 1.75"], "nearest_atoms_of_the_slab": ["H 0.00 0.00 0.00", "O 3.15 0.51 -0.45", "H -0.08 3.37 0.08", "H 3.19 -0.46 -0.55", "O 2.02 2.20 -2.17", "O -0.40 0.48 -0.74", "Si 3.35 1.36 -1.87", "O -0.73 3.95 -0.33", "O 4.61 2.35 -1.74", "H 4.33 -2.63 -0.39", "O 3.46 -2.56 -0.80", "O 6.67 -2.51 -0.39"]}}, "orbital_levels_from_the_vacuum_eV": {"about": "A thin slab's edges differ from a thick crystal's, and may be those of either face. An empty level within 1.2 eV of the vacuum is left out.", "r²SCAN+rVV10": {"clean_slab_over_the_whole_zone": {"highest_filled": -8.31, "lowest_empty": -1.59}, "free_adsorbate": {"highest_filled": -8.68, "lowest_empty": -3.93}, "with_the_adsorbate_on_the_mesh": {"highest_filled": -8.28, "lowest_empty": -4.1, "shares_of_those_on_the_adsorbate": [0.98, 0.93]}}, "HSE06": {"clean_slab_over_the_whole_zone": {"highest_filled": -9.17, "lowest_empty": -1.4}, "free_adsorbate": {"highest_filled": -9.37, "lowest_empty": -3.65}, "with_the_adsorbate_on_the_mesh": {"highest_filled": -8.95, "lowest_empty": -3.81, "shares_of_those_on_the_adsorbate": [0.99, 0.92]}}}, "runs_below": "They are those on the slab with its adsorbate, and any that ran out of memory. The references' had like inputs, and are left out with their warnings. The first steps were stopped after six on purpose, which the DFT code can call a failure.", "run_times": ["relaxations with a learned potential, and not DFT (117 atoms): 31 s on one shared H100.", "search for poses with the learned potential PET-MAD-S 1.6.0 and D3 (117 atoms): 2,205 s on 16 vCPUs (AMD EPYC).", "r²SCAN+rVV10 first steps from several poses in the DFT code, 3 runs (117 atoms): 143 to 369 s each on 8 vCPUs (AMD EPYC).", "r²SCAN+rVV10 relaxation, 4 runs (117 atoms): 181 to 250 s each on 8 vCPUs (AMD EPYC).", "r²SCAN+rVV10 forces at displaced structures, for vibrations, in the DFT code (117 atoms): 1,231 s on 8 vCPUs (AMD EPYC).", "r²SCAN+rVV10 single point, 2 runs (117 atoms): 176 to 283 s each on 8 vCPUs (AMD EPYC).", "rev-vdW-DF2 and RPBE single points (117 atoms): 53 s on 8 vCPUs (AMD EPYC).", "HSE06 single point (117 atoms): 17 s on one H200.", "ωB97M-V single point (117 atoms): 30 s on one H200."]}